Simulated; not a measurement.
{"formula": "TiO2", "space_group": "I4_1/amd", "property": "relaxed structure and ground state", "method": {"name": "MS2", "program": "VASP 6.6.1", "in_general": "The crystal is relaxed with density functional theory in VASP, a plane-wave PAW code, using MS2, a meta-GGA functional, with spin. DFT starts from a learned potential's guess (PET-MAD or PET-OMat) where that lies near the starting structure, and from the starting structure too where the guess goes far. A few collinear magnetic orders are tried wherever a moment survives, and the relaxation keeps the starting symmetry unless such an order lowers it. All this is at 0 K, for perfectly ordered crystals, without zero-point energy, spin–orbit coupling, a Hubbard U or long-range dispersion forces. VASP gives the energies, forces and stresses, and our own optimiser moves the atoms and the cell, with the stress corrected for the finite cutoff. In our tests, runs on one structure settled in states up to 0.17 eV per atom apart, and volumes were up to 8% too small."}, "structure": {"origin_choice": 2, "cell": {"a": 3.781, "c": 9.583}, "sites": [["Ti", "4a", 0, 0.75, 0.125], ["O", "8e", 0, 0.25, 0.0821]], "relaxed_in": "MS2", "starting_structure": "a measured one from the Crystallography Open Database", "before_relaxation": {"space_group": "I4_1/amd", "origin_choice": 2, "cell": {"a": 3.785, "c": 9.52}, "sites": [["Ti", "4a", 0, 0.75, 0.125], ["O", "8e", 0, 0.25, 0.0852]]}}, "values": {"volume_Å3_per_atom": 11.42, "density_g_per_cm3": 3.87, "formation_energy_eV_per_atom": -3.189, "band_gap_eV": 2.47, "least_direct_gap_eV": 2.81, "magnetic_order": "none"}, "measured": ["Measured at 298 K: a = 3.785 Å and c = 9.520 Å (Rezaee et al., CrystEngComm, 2011; COD 7206075). The relaxed volume is 0.5% larger. In the measured cell, the relaxed fractional coordinates put every atom within 0.03 Å of its measured place."], "notes_on_the_results": {"notes": ["Relaxed TiO₂: space group I4_1/amd, 6 atoms in the primitive cell, 11.42 Å³ per atom, 3.87 g/cm³", "Neighbours: Ti has 6 O (4 at 1.93 and 2 at 1.99 Å). O has 3 Ti (2 at 1.93 and 1 at 1.99 Å). The shortest Ti–Ti distance is 3.05 Å.", "Formation energy: −3.189 eV per atom, from hcp Ti (space group P6_3/mmc) and O₂ molecules.", "Magnetism: no moments survive from a start with parallel spins.", "Band gap (MS2): 2.47 eV, indirect, from a point near k = (0.43, 0.43, 0) to Γ. The least direct gap is 2.81 eV, at a point near k = (0, 0, 0.56). Here k is in the reciprocal axes of the conventional cell."]}, "run_times": {"this_calculation": ["VASP, MS2 single point, 2 runs (6 atoms): 59 s (288 k-points) and 67 s (75 k-points, spin-polarised, light settings) on 4 vCPUs (AMD EPYC).", "The learned potential PET-OMat, finite-difference Hessian to precondition DFT's relaxation (6 atoms): 10 s on 4 vCPUs (Intel Xeon).", "VASP, MS2 relaxation (6 atoms, 75 k-points, 3 steps): 80 s on 4 vCPUs (AMD EPYC).", "VASP, MS2 single point with band energies (6 atoms, 147 k-points, bands at 115 k-points): 2.5 min on 4 vCPUs (AMD EPYC).", "Together these used 25 vCPU-minutes."]}}